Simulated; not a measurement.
{"material": "amorphous La₀.₉Sr₀.₁O₁.₄₅ on Si", "family": "amorphous insulators on silicon, germanium and other cubic channels", "design": {"channel": "Si", "host": "La", "guest": "Sr", "share": 0.1, "nitrogen": 0}, "what": "one periodic stack of amorphous La₀.₉Sr₀.₁O₁.₄₅ and Si(001), with two interfaces", "formula": "La36Sr4O74Si88", "method": "A stack is periodic, with two abrupt interfaces on Si(001), and has no native oxide, interlayer, hydrogen or fixed charge. The insulator has just enough extra anions to take the electrons of the faces' cut bonds. The insulator was melted and quenched between the faces by the learned potential PET-MAD, with every mass set to 25 u, under restraints that keep the channel whole, its back bonds free of anions, the anions apart and the film unpolarised. Then r²SCAN relaxed it for up to about eight steps at one k-point, with the channel's inner planes held, and lined up the two sides by the potentials at their atoms. The insulator's edges are medians over 6 cells of the glass alone, which PET-MAD quenched and r²SCAN relaxed. They are from PBE0 with 1/ε∞ of exact exchange, in one snapshot of PET-MAD's zero-point and 300 K vibrations. The channel's edges are HSE06's at r²SCAN's lattice, with the valence edge raised as spin–orbit coupling raises r²SCAN's. The code is our DFT code, but for the channel's lattice and spin–orbit shift and the glass's ε∞, which are VASP's.", "check_against_measurements": {"summary": "This method failed its check, against internal photoemission from one group on 12 channels and photoemission from seven groups on silicon. Between channels, a change in the insulator's conduction edge over the channel's valence edge was 0.68 eV off (root mean square), where 0.5 was allowed and predicting no change gives 0.70. A change of insulator was 0.69 eV off for electrons, against 0.64, and 0.87 for holes, against 0.92. Without silica, both were about twice as far off as predicting no change. Against internal photoemission, the conduction edges of insulators other than silica lay 0.5 eV too low on silicon, on average, and 0.5 eV too high on germanium. Barriers for holes were 0.7 eV too high on average, and Al₂O₃'s and HfO₂'s on silicon 0.9 to 2.3 eV too high. Nine of the alloy channels weren't compared, SiGe among them. The channel's gap, which the barrier for electrons subtracts, is unchecked, as are the density, the permittivity and the bonds.", "properties": {}}, "caveats": ["The potential feels no long-range field, and it sets where the ions near the interface end up, and so the interface's dipole. Melting eight pairs again in r²SCAN moved their mean barriers by up to 0.7 eV, and the standard errors leave that out.", "A stack has a gap if r²SCAN gives it over 0.3 eV at its one k-point. The others are averaged in, and the mean is unsound if they are the majority.", "By our own rule, a cell is partly crystallised if its cations' strongest Bragg peak is over half a perfect crystal's. Glassy ones have 0.15 to 0.4 of it, and some lie between.", "The hybrid's gaps of these glasses can miss those of real films by about 2 eV either way. Silica's is 9.9 eV against a measured 8.9 (Afanas'ev and Stesmans, 2000)."], "against_photoemission": "This very pair wasn't compared. In the check's AlLaO₃ on Si, the insulator's conduction edge over the channel's valence edge is within 0.1 eV of one group's measured value, and the barrier for holes is 0.36 eV above what follows from that group's gap of the insulator. In the check's LaLuO₃ on Si, the insulator's conduction edge over the channel's valence edge is 0.12 eV below one group's measured value, and the barrier for holes is 0.21 eV above what follows from that group's gap of the insulator. In the check's LaScO₃ on Si, the insulator's conduction edge over the channel's valence edge is 0.18 eV below one group's measured value, and the barrier for holes is within 0.1 eV of what follows from that group's gap of the insulator. This design may miss by another amount.", "this_stack": {"electron_barrier_ev": 2.159, "hole_barrier_ev": 1.432, "r2scan_gap_at_one_k_point_ev": 0.292}, "mean_of_all_stacks": {"electron_barrier_ev": 1.346, "hole_barrier_ev": 2.245, "percent_with_a_gap": 90.0}, "partly_crystallised": false, "strongest_bragg_peak_of_the_cations": 0.259, "mean_atom_of_the_channel_faces": {"bonds_to_insulator_anions": 1.875, "bonds_to_insulator_cations": 0.0, "bonds_along_the_face": 0.125, "share_with_under_four_bonds": 0.0}, "largest_force_left_ev_angstrom": 0.238, "quench_ps": 13.8, "structure_from_learned_potential": {"lattice_angstrom": [[10.88, 0.0, 0.0], [0.0, 10.88, 0.0], [0.0, 0.0, 32.184]], "sites_fractional": [["Si", 0.0244, 0.0173, 0.4192], ["Si", 0.2328, 0.2221, 0.4214], ["Si", 0.9704, 0.4539, 0.4228], ["Si", 0.2911, 0.7662, 0.4212], ["Si", 0.4831, 0.9891, 0.4227], ["Si", 0.7987, 0.2966, 0.4253], ["Si", 0.5215, 0.522, 0.4234], ["Si", 0.7363, 0.7253, 0.4254], ["Si", 0.1253, 0.3694, 0.3802], ["Si", 0.3751, 0.1214, 0.3782], ["Si", 0.1348, 0.8712, 0.3798], ["Si", 0.3857, 0.6244, 0.3776], ["Si", 0.6332, 0.3756, 0.3832], ["Si", 0.8781, 0.1327, 0.3818], ["Si", 0.6326, 0.8773, 0.3836], ["Si", 0.8775, 0.6166, 0.3816], ["Si", 0.0011, 0.2498, 0.3371], ["Si", 0.2508, 0.9992, 0.3364], ["Si", 0.001, 0.7475, 0.3394], ["Si", 0.2501, 0.5, 0.3388], ["Si", 0.5042, 0.2523, 0.3397], ["Si", 0.7526, 0.0035, 0.3399], ["Si", 0.5078, 0.7559, 0.3378], ["Si", 0.7495, 0.4999, 0.338], ["Si", 0.125, 0.125, 0.2958], ["Si", 0.375, 0.375, 0.2958], ["Si", 0.125, 0.625, 0.2958], ["Si", 0.375, 0.875, 0.2958], ["Si", 0.625, 0.125, 0.2958], ["Si", 0.875, 0.375, 0.2958], ["Si", 0.625, 0.625, 0.2958], ["Si", 0.875, 0.875, 0.2958], ["Si", 0.0, 0.0, 0.2535], ["Si", 0.25, 0.25, 0.2535], ["Si", 0.0, 0.5, 0.2535], ["Si", 0.25, 0.75, 0.2535], ["Si", 0.5, 0.0, 0.2535], ["Si", 0.75, 0.25, 0.2535], ["Si", 0.5, 0.5, 0.2535], ["Si", 0.75, 0.75, 0.2535], ["Si", 0.125, 0.375, 0.2113], ["Si", 0.375, 0.125, 0.2113], ["Si", 0.125, 0.875, 0.2113], ["Si", 0.375, 0.625, 0.2113], ["Si", 0.625, 0.375, 0.2113], ["Si", 0.875, 0.125, 0.2113], ["Si", 0.625, 0.875, 0.2113], ["Si", 0.875, 0.625, 0.2113], ["Si", 0.0, 0.25, 0.169], ["Si", 0.25, 0.0, 0.169], ["Si", 0.0, 0.75, 0.169], ["Si", 0.25, 0.5, 0.169], ["Si", 0.5, 0.25, 0.169], ["Si", 0.75, 0.0, 0.169], ["Si", 0.5, 0.75, 0.169], ["Si", 0.75, 0.5, 0.169], ["Si", 0.125, 0.125, 0.1268], ["Si", 0.375, 0.375, 0.1268], ["Si", 0.125, 0.625, 0.1268], ["Si", 0.375, 0.875, 0.1268], ["Si", 0.625, 0.125, 0.1268], ["Si", 0.875, 0.375, 0.1268], ["Si", 0.625, 0.625, 0.1268], ["Si", 0.875, 0.875, 0.1268], ["Si", 0.0008, 0.9993, 0.0845], ["Si", 0.2518, 0.2503, 0.0846], ["Si", 0.9998, 0.5016, 0.0824], ["Si", 0.2493, 0.7494, 0.0833], ["Si", 0.5004, 0.001, 0.0839], ["Si", 0.7491, 0.2521, 0.083], ["Si", 0.5009, 0.4997, 0.0852], ["Si", 0.7539, 0.7467, 0.0848], ["Si", 0.1368, 0.3825, 0.0417], ["Si", 0.3757, 0.1259, 0.0408], ["Si", 0.1192, 0.8705, 0.0407], ["Si", 0.3784, 0.6227, 0.0425], ["Si", 0.6253, 0.3825, 0.0405], ["Si", 0.8808, 0.1289, 0.0417], ["Si", 0.631, 0.875, 0.044], ["Si", 0.8739, 0.626, 0.0385], ["Si", 0.0315, 0.239, 0.0023], ["Si", 0.2267, 0.0154, 0.0016], ["Si", 0.9778, 0.7678, 0.9948], ["Si", 0.2779, 0.4878, 0.9962], ["Si", 0.4793, 0.2771, 0.0001], ["Si", 0.7744, 0.9796, 0.0023], ["Si", 0.5199, 0.7343, 0.0036], ["Si", 0.7277, 0.5266, 0.9952], ["O", 0.47, 0.9196, 0.6922], ["O", 0.5109, 0.9893, 0.5474], ["La", 0.5203, 0.3249, 0.7606], ["O", 0.373, 0.3754, 0.545], ["O", 0.3741, 0.107, 0.8887], ["La", 0.2095, 0.2704, 0.8025], ["O", 0.7618, 0.7088, 0.8649], ["La", 0.6724, 0.2904, 0.632], ["O", 0.3467, 0.7574, 0.7792], ["O", 0.1494, 0.6154, 0.8654], ["O", 0.7799, 0.4777, 0.6561], ["O", 0.7285, 0.3283, 0.7915], ["O", 0.1213, 0.1352, 0.694], ["O", 0.1282, 0.1189, 0.4348], ["La", 0.0519, 0.014, 0.5283], ["O", 0.4028, 0.3386, 0.8228], ["O", 0.496, 0.1162, 0.759], ["O", 0.5541, 0.4602, 0.6098], ["O", 0.2305, 0.5488, 0.9537], ["O", 0.9914, 0.297, 0.958], ["La", 0.8378, 0.1893, 0.8316], ["O", 0.6027, 0.8732, 0.7703], ["La", 0.1457, 0.1126, 0.9078], ["O", 0.2471, 0.0556, 0.7877], ["O", 0.4602, 0.7958, 0.9622], ["O", 0.3796, 0.5698, 0.6819], ["La", 0.0583, 0.464, 0.91], ["O", 0.2007, 0.4847, 0.782], ["La", 0.486, 0.7196, 0.7272], ["La", 0.4766, 0.9643, 0.6197], ["O", 0.1274, 0.1265, 0.9873], ["La", 0.769, 0.7835, 0.7942], ["O", 0.5172, 0.5208, 0.8762], ["O", 0.6769, 0.2806, 0.8806], ["O", 0.3454, 0.116, 0.6381], ["La", 0.3178, 0.0809, 0.7156], ["O", 0.0521, 0.658, 0.6439], ["La", 0.6624, 0.635, 0.6291], ["O", 0.1921, 0.3078, 0.8827], ["O", 0.5889, 0.6856, 0.5513], ["O", 0.6776, 0.2718, 0.7067], ["La", 0.6447, 0.0294, 0.7175], ["La", 0.0282, 0.58, 0.8042], ["O", 0.013, 0.7892, 0.5392], ["O", 0.6258, 0.6265, 0.4342], ["Sr", 0.4353, 0.9476, 0.8168], ["La", 0.0699, 0.9484, 0.8017], ["O", 0.253, 0.6159, 0.5494], ["La", 0.9423, 0.2044, 0.7141], ["La", 0.1512, 0.1851, 0.622], ["O", 0.0223, 0.7225, 0.9497], ["O", 0.063, 0.9829, 0.6048], ["La", 0.7959, 0.7628, 0.5465], ["La", 0.9618, 0.4778, 0.6212], ["La", 0.3511, 0.5129, 0.6052], ["La", 0.2573, 0.4745, 0.4954], ["O", 0.8584, 0.9621, 0.8278], ["La", 0.4934, 0.009, 0.936], ["Sr", 0.6043, 0.4504, 0.5326], ["La", 0.7713, 0.4772, 0.7288], ["La", 0.1512, 0.7816, 0.5942], ["La", 0.2108, 0.4669, 0.7061], ["O", 0.1637, 0.1882, 0.5489], ["La", 0.22, 0.7636, 0.9132], ["O", 0.9084, 0.1195, 0.8988], ["O", 0.1046, 0.9241, 0.8753], ["O", 0.717, 0.0347, 0.9598], ["O", 0.2496, 0.6977, 0.4631], ["O", 0.3757, 0.3762, 0.9816], ["O", 0.7116, 0.6816, 0.7075], ["O", 0.9762, 0.9515, 0.4604], ["O", 0.3106, 0.2945, 0.7343], ["O", 0.8232, 0.576, 0.7898], ["La", 0.5764, 0.7055, 0.9038], ["O", 0.3944, 0.7662, 0.872], ["O", 0.7745, 0.4693, 0.952], ["O", 0.4631, 0.4858, 0.4673], ["O", 0.8742, 0.8775, 0.9833], ["O", 0.7886, 0.8109, 0.6211], ["O", 0.8604, 0.9994, 0.7017], ["O", 0.7572, 0.2664, 0.4719], ["O", 0.2909, 0.2685, 0.4642], ["O", 0.9842, 0.428, 0.7197], ["O", 0.5409, 0.5478, 0.777], ["O", 0.3714, 0.7808, 0.6009], ["Sr", 0.9163, 0.7757, 0.6922], ["O", 0.3896, 0.8734, 0.4367], ["La", 0.7725, 0.2468, 0.941], ["La", 0.7186, 0.479, 0.844], ["O", 0.2645, 0.9671, 0.9553], ["O", 0.0334, 0.4997, 0.4657], ["O", 0.6464, 0.2444, 0.5601], ["O", 0.5394, 0.2242, 0.9573], ["O", 0.8187, 0.567, 0.5773], ["La", 0.6838, 0.099, 0.5145], ["La", 0.8427, 0.9092, 0.8971], ["La", 0.8521, 0.0149, 0.623], ["O", 0.6221, 0.9193, 0.8898], ["O", 0.6228, 0.6348, 0.9829], ["O", 0.9129, 0.237, 0.6367], ["O", 0.6509, 0.0735, 0.6436], ["O", 0.2544, 0.9446, 0.5308], ["O", 0.933, 0.4208, 0.8547], ["La", 0.41, 0.7922, 0.5278], ["O", 0.52, 0.0647, 0.4632], ["Sr", 0.0249, 0.7272, 0.4695], ["O", 0.1805, 0.4028, 0.635], ["La", 0.4362, 0.3196, 0.8912], ["La", 0.3666, 0.5909, 0.8214], ["La", 0.3574, 0.1532, 0.5263], ["O", 0.9871, 0.774, 0.7695], ["O", 0.8347, 0.9936, 0.5496], ["O", 0.0078, 0.1654, 0.7894], ["O", 0.7962, 0.7588, 0.4693]]}, "structure_after_r2scan": {"lattice_angstrom": [[10.88, 0.0, 0.0], [0.0, 10.88, 0.0], [0.0, 0.0, 32.184]], "sites_fractional": [["Si", 0.0227, 0.0145, 0.4201], ["Si", 0.2298, 0.2223, 0.4242], ["Si", 0.965, 0.4548, 0.4236], ["Si", 0.2835, 0.767, 0.421], ["Si", 0.483, 0.9819, 0.421], ["Si", 0.8005, 0.294, 0.4258], ["Si", 0.5149, 0.5219, 0.4247], ["Si", 0.7332, 0.7229, 0.426], ["Si", 0.1237, 0.3707, 0.3809], ["Si", 0.3735, 0.1234, 0.3791], ["Si", 0.1319, 0.8713, 0.3789], ["Si", 0.3807, 0.6235, 0.3774], ["Si", 0.6305, 0.3733, 0.3841], ["Si", 0.8761, 0.1305, 0.3812], ["Si", 0.6315, 0.872, 0.3814], ["Si", 0.8766, 0.6165, 0.3814], ["Si", 0.0008, 0.249, 0.3377], ["Si", 0.2507, 1.0, 0.3371], ["Si", 0.9992, 0.7469, 0.3394], ["Si", 0.2483, 0.4982, 0.339], ["Si", 0.503, 0.2519, 0.3401], ["Si", 0.7517, 0.0019, 0.3397], ["Si", 0.5049, 0.7525, 0.3378], ["Si", 0.7473, 0.4984, 0.3388], ["Si", 0.125, 0.125, 0.2958], ["Si", 0.375, 0.375, 0.2958], ["Si", 0.125, 0.625, 0.2958], ["Si", 0.375, 0.875, 0.2958], ["Si", 0.625, 0.125, 0.2958], ["Si", 0.875, 0.375, 0.2958], ["Si", 0.625, 0.625, 0.2958], ["Si", 0.875, 0.875, 0.2958], ["Si", 0.0, 0.0, 0.2535], ["Si", 0.25, 0.25, 0.2535], ["Si", 0.0, 0.5, 0.2535], ["Si", 0.25, 0.75, 0.2535], ["Si", 0.5, 0.0, 0.2535], ["Si", 0.75, 0.25, 0.2535], ["Si", 0.5, 0.5, 0.2535], ["Si", 0.75, 0.75, 0.2535], ["Si", 0.125, 0.375, 0.2113], ["Si", 0.375, 0.125, 0.2113], ["Si", 0.125, 0.875, 0.2113], ["Si", 0.375, 0.625, 0.2113], ["Si", 0.625, 0.375, 0.2113], ["Si", 0.875, 0.125, 0.2113], ["Si", 0.625, 0.875, 0.2113], ["Si", 0.875, 0.625, 0.2113], ["Si", 0.0, 0.25, 0.169], ["Si", 0.25, 0.0, 0.169], ["Si", 0.0, 0.75, 0.169], ["Si", 0.25, 0.5, 0.169], ["Si", 0.5, 0.25, 0.169], ["Si", 0.75, 0.0, 0.169], ["Si", 0.5, 0.75, 0.169], ["Si", 0.75, 0.5, 0.169], ["Si", 0.125, 0.125, 0.1268], ["Si", 0.375, 0.375, 0.1268], ["Si", 0.125, 0.625, 0.1268], ["Si", 0.375, 0.875, 0.1268], ["Si", 0.625, 0.125, 0.1268], ["Si", 0.875, 0.375, 0.1268], ["Si", 0.625, 0.625, 0.1268], ["Si", 0.875, 0.875, 0.1268], ["Si", 0.9984, 0.0002, 0.085], ["Si", 0.2488, 0.252, 0.0848], ["Si", 0.9976, 0.5028, 0.0835], ["Si", 0.2475, 0.7508, 0.0838], ["Si", 0.4979, 0.0028, 0.0845], ["Si", 0.7463, 0.2538, 0.0836], ["Si", 0.4984, 0.5015, 0.0853], ["Si", 0.7517, 0.7485, 0.0863], ["Si", 0.1301, 0.3839, 0.0425], ["Si", 0.3705, 0.125, 0.0414], ["Si", 0.1144, 0.8688, 0.0415], ["Si", 0.3736, 0.6242, 0.0429], ["Si", 0.6217, 0.3827, 0.0408], ["Si", 0.8749, 0.1288, 0.043], ["Si", 0.6284, 0.8755, 0.0462], ["Si", 0.8681, 0.6257, 0.0411], ["Si", 0.0224, 0.24, 0.0038], ["Si", 0.2181, 0.0158, 0.0026], ["Si", 0.9673, 0.7664, 0.9973], ["Si", 0.2683, 0.4907, 0.9971], ["Si", 0.4709, 0.2791, 0.0016], ["Si", 0.7671, 0.9807, 0.0037], ["Si", 0.5184, 0.7367, 0.0058], ["Si", 0.7245, 0.5292, 0.9965], ["O", 0.4246, 0.944, 0.6946], ["O", 0.4752, 0.0042, 0.5483], ["La", 0.4802, 0.3427, 0.7627], ["O", 0.3423, 0.4009, 0.5495], ["O", 0.3466, 0.1195, 0.8916], ["La", 0.1705, 0.2894, 0.8067], ["O", 0.7386, 0.7198, 0.8679], ["La", 0.633, 0.3101, 0.6346], ["O", 0.3132, 0.7788, 0.7823], ["O", 0.1182, 0.6249, 0.8676], ["O", 0.7546, 0.4927, 0.6576], ["O", 0.6927, 0.3378, 0.793], ["O", 0.0915, 0.1391, 0.6957], ["O", 0.1237, 0.1191, 0.4341], ["La", 0.013, 0.0342, 0.5299], ["O", 0.3673, 0.357, 0.8262], ["O", 0.4614, 0.1326, 0.7641], ["O", 0.5141, 0.4842, 0.615], ["O", 0.2187, 0.5493, 0.9547], ["O", 0.9808, 0.2929, 0.9592], ["La", 0.8006, 0.1928, 0.8316], ["O", 0.5687, 0.8892, 0.7714], ["La", 0.1216, 0.1236, 0.9091], ["O", 0.2146, 0.0714, 0.7949], ["O", 0.458, 0.8064, 0.9666], ["O", 0.3338, 0.592, 0.6853], ["La", 0.027, 0.4778, 0.9132], ["O", 0.1743, 0.5021, 0.7845], ["La", 0.447, 0.7371, 0.7294], ["La", 0.4457, 0.9727, 0.6213], ["O", 0.1207, 0.1291, 0.9903], ["La", 0.7337, 0.795, 0.7947], ["O", 0.4915, 0.5318, 0.8791], ["O", 0.6531, 0.2894, 0.8828], ["O", 0.3166, 0.1362, 0.616], ["La", 0.2793, 0.0885, 0.725], ["O", 0.0115, 0.6738, 0.6454], ["La", 0.6313, 0.6519, 0.6333], ["O", 0.1641, 0.3177, 0.8859], ["O", 0.5477, 0.7081, 0.5509], ["O", 0.6293, 0.2918, 0.7084], ["La", 0.6067, 0.0502, 0.7194], ["La", 0.9931, 0.5875, 0.8044], ["O", 0.9703, 0.81, 0.5443], ["O", 0.6218, 0.6245, 0.4326], ["Sr", 0.4075, 0.9636, 0.8205], ["La", 0.0379, 0.9561, 0.8039], ["O", 0.203, 0.6322, 0.5479], ["La", 0.9146, 0.2144, 0.7165], ["La", 0.1128, 0.2032, 0.6244], ["O", 0.0056, 0.7116, 0.9529], ["O", 0.0236, 0.0041, 0.6067], ["La", 0.7551, 0.7848, 0.5473], ["La", 0.9284, 0.4968, 0.6183], ["La", 0.3102, 0.5429, 0.6085], ["La", 0.239, 0.4812, 0.4974], ["O", 0.828, 0.9691, 0.8286], ["La", 0.4739, 0.0173, 0.9357], ["Sr", 0.5716, 0.4792, 0.5385], ["La", 0.7383, 0.4892, 0.7307], ["La", 0.1128, 0.8057, 0.5968], ["La", 0.1714, 0.4798, 0.7089], ["O", 0.1193, 0.2103, 0.5512], ["La", 0.1909, 0.7731, 0.9135], ["O", 0.8823, 0.1297, 0.8984], ["O", 0.0662, 0.9303, 0.8794], ["O", 0.7046, 0.0351, 0.9622], ["O", 0.2391, 0.7018, 0.4628], ["O", 0.3673, 0.3793, 0.9845], ["O", 0.6758, 0.6964, 0.7094], ["O", 0.9739, 0.9465, 0.4603], ["O", 0.2714, 0.303, 0.7376], ["O", 0.7859, 0.5881, 0.7919], ["La", 0.5525, 0.7171, 0.9044], ["O", 0.3686, 0.7818, 0.8755], ["O", 0.7794, 0.4745, 0.9541], ["O", 0.4531, 0.4883, 0.4679], ["O", 0.8687, 0.8794, 0.9856], ["O", 0.7442, 0.8319, 0.6222], ["O", 0.8212, 0.0163, 0.7047], ["O", 0.7688, 0.2564, 0.4722], ["O", 0.2809, 0.273, 0.4671], ["O", 0.9528, 0.4409, 0.7316], ["O", 0.5034, 0.567, 0.7781], ["O", 0.3333, 0.7886, 0.6031], ["Sr", 0.8796, 0.7928, 0.6937], ["O", 0.3839, 0.8732, 0.4352], ["La", 0.7556, 0.2508, 0.9408], ["La", 0.6914, 0.4859, 0.8462], ["O", 0.2497, 0.9676, 0.9562], ["O", 0.0197, 0.5001, 0.4675], ["O", 0.6068, 0.271, 0.5624], ["O", 0.5265, 0.2275, 0.9584], ["O", 0.775, 0.5854, 0.5769], ["La", 0.6486, 0.1237, 0.5177], ["La", 0.823, 0.9146, 0.8974], ["La", 0.8136, 0.0345, 0.6248], ["O", 0.5999, 0.9327, 0.8896], ["O", 0.6191, 0.6366, 0.9844], ["O", 0.8815, 0.2518, 0.6408], ["O", 0.6124, 0.0922, 0.6457], ["O", 0.2104, 0.9534, 0.5356], ["O", 0.908, 0.4328, 0.8566], ["La", 0.3715, 0.8097, 0.5291], ["O", 0.5376, 0.0519, 0.4594], ["Sr", 0.0182, 0.7275, 0.4805], ["O", 0.1418, 0.4219, 0.6375], ["La", 0.4054, 0.3327, 0.8935], ["La", 0.3348, 0.6058, 0.8235], ["La", 0.3234, 0.1712, 0.5417], ["O", 0.9527, 0.7856, 0.7704], ["O", 0.7958, 0.0136, 0.5506], ["O", 0.9751, 0.1727, 0.7914], ["O", 0.7899, 0.7555, 0.47]]}, "definitions": "The barrier for holes is the channel's valence edge less the insulator's, and that for electrons is the insulator's conduction edge less the channel's. By our own rule, the glass's valence edge passes over one filled level for every 20 anions, which in oxides usually puts it 0.2 to 0.7 eV under the highest, and with nitrogen can put it further. Its conduction edge passes over up to as many empty levels that are spread over fewer than ten atoms.", "run_times": ["r²SCAN and HSE06 on the channel's crystal in our DFT code (8 atoms): 26 s on 16 vCPUs (Intel Xeon).", "melt, quench and vibrations of the glass with PET-MAD, 6 runs (93 atoms): 1,514 to 1,642 s each on 4 vCPUs (AMD EPYC).", "r²SCAN relaxation of the glass in our DFT code, 6 runs (93 atoms): 165 to 1,077 s each on 16 vCPUs (AMD EPYC, Intel Xeon).", "levels of the glass in our DFT code, once with HSE06 and twice with dielectric-dependent PBE0, 6 runs (93 atoms): 235 to 712 s each on 16 vCPUs (AMD EPYC, Intel Xeon).", "melt and quench of the insulator on the channel with PET-MAD, 10 runs (202 atoms): 482 to 1,127 s each on 16 vCPUs (AMD EPYC, Intel Xeon).", "r²SCAN relaxation of the stack in our DFT code, 10 runs (202 atoms): 127 to 354 s each on 16 vCPUs (AMD EPYC, Intel Xeon)."]}